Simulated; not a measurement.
{"film": "amorphous In–Zn oxide (In:Zn = 1:1)", "atoms_in_a_cell": {"In": 36, "Zn": 36, "O": 90}, "method": "Plane-wave PAW calculations in our DFT code, on periodic amorphous cells of about 72 metal atoms, which a learned potential quenched and r²SCAN relaxed. The other methods are single points there, and the nuclei are at rest. DD-PBE0 has 1/ε∞ of exact exchange, and HISS is a double range-separated hybrid. DD-RSH-CAM has Thomas and Fermi's range here, counting the d shells, which isn't fitted to ε(q) as the published method's is. In the gaps that share is 0.248 and that range 1.28 Å⁻¹, while for ε∞ DD-PBE0's share is 1.11 over r²SCAN's ε∞ of the cell. The structures are from the one k-point (¼, ¼, ¼), and the levels and masses from a 2×2×2 mesh that includes Γ. Permittivities are by perturbation theory, with the field on a shifted 2×2×2 mesh. The middle of the smooth cutoff is at 540 eV, or 510 in the hybrids and 570 in TASK, and the ageing's trials were at 330.", "film's_making": "The film is modelled by 7 cubic, periodic and stoichiometric cells of 162 atoms, with no surface and no hydrogen of their own. A learned potential cooled each from a melt, at 10 K/ps from 1,900 to 700 K, at no pressure. 5 more of this film's cells were dropped for beginning to crystallise. r²SCAN relaxed the cells to zero pressure, though a cube keeps a shear stress of about 1 GPa, and aged them: it put a vacancy (neutral, and +2) or a proton at each O, or a hydride beside each metal atom, relaxed, undid that and relaxed again, and kept any form that was over 0.04 eV lower with no O–O or metal–metal bond. A wider search can still find lower ones. A sputtered or ALD film isn't made so, and its structure may differ.", "definitions": "The gap is from the highest filled level to the lowest empty one. The former is a localised tail state, so it isn't a Tauc gap. An edge's zero is the electrostatic potential within 0.5 Å of the O nuclei, less the free atom's, as a mean. It depends on the PAW datasets, so only changes between films in one method mean anything. Those aren't band offsets, since the zero moves with O's neighbours, as a core level does. The mass is the mean of three at the conduction band's minimum, with no carriers. The ions' part is harmonic and at fixed strain, and one soft mode can raise it greatly, so a film's is its cells' median. A metal atom is bonded to each O within 2.65 Å for In, 2.4 for Ga and 2.5 for Zn. The number of atoms that a state is spread over is the inverse of the sum of their shares' squares. Bragg strength is the mean of the three largest |⟨exp(ik·r)⟩|², and crystal-like atoms are counted by Steinhardt's q₆, each for the more ordered of the cations and the anions. A cell that passed 0.35 or 25% was dropped.", "known_errors": "In one cell of InGaZnO₄, Γ alone gave gaps within 0.05 eV (1.1%) of this mesh's in r²SCAN, TASK, HSE06, PBE0, DD-RSH-CAM and G₀W₀, and finer meshes raised r²SCAN's ε∞ by 0.4%. G₀W₀'s gap there, at Γ, was 21% wider from HSE06 than from r²SCAN. Before any ageing, eight cells of InGaZnO₄ that were three times as large had mean gaps at Γ 11 ± 4% narrower in r²SCAN and 7 ± 2% in HSE06 than eight of this size (with standard errors). So the gap isn't converged in size, probably since a larger cell holds a deeper tail state. In r²SCAN those cells were 1.3 ± 0.8% denser, and their mean bonds 0.1 to 0.2% longer. For ten cells drawn at random across the films, r²SCAN in VASP (at 600 eV, with its own PAW datasets) gave gaps at Γ 1.2 to 2.7% narrower than our DFT code's, and pressures of 0.8 to 1.1 GPa, which our DFT code's stiffnesses turn into 0.8 to 1.2% more volume. With harder datasets, at 750 eV and Γ alone, one of them had −0.6 GPa.", "lab_check": "Against measured films, r²SCAN's densities of InGaZnO₄, In₂O₃ and Ga₂O₃ were 2.3% off and the peaks of six bond lengths 0.9% (root mean squares), within our bars of 5 and 2%. Ten measured gaps, of eight compositions from In:Ga:Zn 1:0:1 to Ga₂O₃, were compared with the nearest of ours. On average HSE06's were 21% too narrow, which misses our bar of 15%, r²SCAN's 56%, TASK's 25% and those of G₀W₀ on r²SCAN 6%, while HISS's were 8% too wide, DD-PBE0's 9% and DD-RSH-CAM's 34%. A measured gap is an extrapolated onset, which leaves out the tail states that set these. HSE06's changes with composition were off by 18% of the measured changes (0.14 eV), within our bar of 50%. With no bar set, for InGaZnO₄ and Ga₂O₃ the root of DD-PBE0's ε∞ was 3 to 5% under the refractive index at 620 to 980 nm, and that ε∞ with the ions' part was 1 and 10% over the static permittivity. The masses and edges weren't checked.", "cell": 5, "structure_in_r²SCAN": {"cube's_side_Å": 12.7925, "positions_Å": ["In 8.600 0.299 7.655", "In 1.912 8.164 6.070", "In 5.589 5.003 3.532", "In 8.382 4.758 9.273", "In 10.035 11.171 5.434", "In 9.980 6.427 11.709", "In 7.733 11.660 10.554", "In 5.442 6.228 7.290", "In 2.594 0.042 9.069", "In 2.825 5.923 9.068", "In 12.618 1.002 10.044", "In 5.402 0.166 7.141", "In 10.567 6.958 7.791", "In 3.895 2.941 8.596", "In 10.334 2.681 2.212", "In 3.430 9.864 1.883", "In 6.269 7.943 9.833", "In 9.521 12.160 2.489", "In 7.064 9.785 6.543", "In 2.285 11.159 5.777", "In 0.128 8.067 0.760", "In 4.911 8.160 4.190", "In 3.125 4.841 5.440", "In 3.894 9.433 7.938", "In 5.754 12.622 0.897", "In 3.196 0.836 11.979", "In 7.852 4.038 12.377", "In 6.603 6.838 0.697", "In 7.588 9.440 2.880", "In 4.851 1.985 3.996", "In 7.124 3.151 6.577", "In 2.501 0.220 2.342", "In 10.598 3.241 7.373", "In 6.272 1.645 10.067", "In 12.555 0.924 0.617", "In 0.279 10.539 3.021", "Zn 4.795 3.375 0.655", "Zn 9.501 1.519 10.074", "Zn 12.502 4.986 1.399", "Zn 10.929 11.491 11.047", "Zn 11.982 9.135 5.887", "Zn 1.907 3.462 11.339", "Zn 9.007 0.691 12.755", "Zn 10.161 10.483 8.324", "Zn 7.224 12.720 4.552", "Zn 2.316 5.721 12.546", "Zn 9.703 6.155 1.977", "Zn 4.882 11.423 4.158", "Zn 3.678 8.077 11.468", "Zn 0.221 5.745 6.446", "Zn 5.275 4.955 10.835", "Zn 8.818 7.641 4.990", "Zn 6.088 9.541 12.374", "Zn 2.130 6.390 3.026", "Zn 1.144 10.841 12.162", "Zn 10.081 4.907 4.915", "Zn 10.450 8.832 3.047", "Zn 7.388 1.890 2.211", "Zn 4.204 10.808 11.192", "Zn 12.244 0.125 7.040", "Zn 0.052 3.576 4.418", "Zn 0.219 10.460 8.438", "Zn 12.394 5.296 9.658", "Zn 2.312 3.535 2.198", "Zn 0.942 3.148 7.582", "Zn 12.453 0.437 4.118", "Zn 9.031 8.541 10.029", "Zn 9.098 9.693 0.108", "Zn 9.854 1.755 4.973", "Zn 11.895 8.580 10.647", "Zn 11.342 3.538 11.800", "Zn 2.333 1.514 5.763", "O 7.933 1.021 11.147", "O 6.867 3.694 10.464", "O 8.166 6.687 10.164", "O 0.951 5.027 8.254", "O 12.464 7.563 6.930", "O 0.929 0.093 5.635", "O 3.167 7.407 7.648", "O 11.325 6.398 0.661", "O 10.064 8.535 11.704", "O 7.067 8.587 4.846", "O 10.335 0.443 6.322", "O 4.240 1.153 10.011", "O 6.794 12.630 8.842", "O 9.657 12.293 9.372", "O 2.899 2.003 3.284", "O 12.170 2.040 8.075", "O 5.424 9.921 2.951", "O 5.855 3.137 2.378", "O 5.638 7.573 11.818", "O 3.785 12.031 1.030", "O 1.428 10.188 1.272", "O 5.102 6.243 9.386", "O 9.492 10.153 1.930", "O 11.049 1.729 11.119", "O 9.637 4.373 11.209", "O 5.956 11.392 5.793", "O 10.418 4.939 8.538", "O 1.621 3.333 5.676", "O 10.161 4.616 3.029", "O 1.684 1.685 10.599", "O 2.909 3.972 0.329", "O 7.364 8.892 0.837", "O 11.573 2.125 3.961", "O 0.502 9.034 11.806", "O 1.744 9.858 7.503", "O 11.910 3.094 0.839", "O 11.362 6.889 9.962", "O 1.636 6.332 5.134", "O 9.136 3.348 5.811", "O 0.460 12.621 2.433", "O 0.764 4.474 2.904", "O 5.055 1.598 12.681", "O 11.253 11.669 3.798", "O 3.478 4.152 10.242", "O 4.047 9.482 12.723", "O 1.802 1.372 0.645", "O 10.570 0.674 1.217", "O 2.582 11.785 11.014", "O 8.627 2.667 0.863", "O 5.962 11.487 11.857", "O 3.732 9.369 5.733", "O 8.626 11.027 7.035", "O 10.258 9.113 5.009", "O 5.998 6.786 2.665", "O 4.906 6.321 5.277", "O 9.594 6.349 6.046", "O 4.124 0.839 5.599", "O 2.479 6.734 10.980", "O 12.567 12.284 11.805", "O 7.283 1.040 6.133", "O 3.144 8.097 3.054", "O 7.136 4.979 7.575", "O 5.763 0.259 3.213", "O 3.720 11.686 7.692", "O 7.728 0.035 1.326", "O 0.210 4.387 11.223", "O 8.473 5.926 0.436", "O 0.554 12.398 8.684", "O 3.486 4.841 3.350", "O 2.954 11.412 3.724", "O 4.395 9.294 9.944", "O 12.228 8.700 2.558", "O 0.822 9.750 4.923", "O 5.658 3.588 5.102", "O 11.613 10.848 6.945", "O 11.597 10.226 9.712", "O 3.814 4.693 7.405", "O 8.327 11.249 4.057", "O 11.790 4.354 5.917", "O 5.743 2.226 8.005", "O 9.466 8.650 8.189", "O 8.943 7.599 3.013", "O 7.444 9.585 10.469", "O 9.290 11.465 12.023", "O 8.886 2.395 8.459", "O 2.386 1.787 7.812", "O 1.345 6.460 1.197", "O 8.852 1.322 3.410", "O 5.877 4.858 12.722", "O 5.987 8.426 7.709"], "greatest_shear_stress_from_being_held_cubic_GPa": 1.4}, "network_in_r²SCAN": {"percent_of_atoms_by_their_number_of_bonds": {"In": {"4": 3, "5": 44, "6": 53}, "Zn": {"3": 3, "4": 81, "5": 17}, "O": {"3": 18, "4": 79, "5": 3}}, "bonds'_quartiles_Å": {"In–O": [2.108, 2.168, 2.24], "Zn–O": [1.938, 1.985, 2.047]}, "percent_of_linked_polyhedra_that_share": {"a corner": 79, "an edge": 20, "a face": 1}, "radius_of_a_cell's_widest_void_to_the_nuclei_Å": 2.6, "Bragg_strength": 0.27, "percent_of_crystal-like_atoms": 12, "mean_Bader_charges_e": {"In": 1.92, "Zn": 1.29, "O": -1.28}}, "edge_states_in_HSE06": {"highest_filled": {"atoms_that_it_is_spread_over": 14, "percent_on": {"In": 2, "Zn": 17, "O": 81}}, "lowest_empty": {"atoms_that_it_is_spread_over": 149, "percent_on": {"In": 31, "Zn": 20, "O": 49}}}, "warnings_on_these_values": ["permittivities: soft_polar_mode"], "values": {"gap, in eV": {"r²SCAN": 0.99, "TASK": 1.85, "HSE06": 2.07, "HISS": 2.95, "DD-PBE0": 2.74, "DD-RSH-CAM": 3.57, "G₀W₀ on r²SCAN": 2.38}, "valence edge against a reference at the O atoms, in eV": {"r²SCAN": -10.21, "TASK": -10.7, "HSE06": -11.04, "HISS": -12.04, "DD-PBE0": -11.43, "DD-RSH-CAM": -12.3}, "conduction edge against a reference at the O atoms, in eV": {"r²SCAN": -9.22, "TASK": -8.85, "HSE06": -8.97, "HISS": -9.09, "DD-PBE0": -8.69, "DD-RSH-CAM": -8.74}, "electron's effective mass, in m₀": {"r²SCAN": 0.194, "TASK": 0.251, "HSE06": 0.228}, "optical permittivity ε∞": {"r²SCAN": 4.5, "DD-PBE0": 4.0}, "ions' part of the static permittivity": {"r²SCAN": 10.5}, "density, in g/cm³": {"r²SCAN": 6.29}, "mean In–O bond, in Å": {"r²SCAN": 2.185}, "mean Zn–O bond, in Å": {"r²SCAN": 2.005}, "mean number of bonds of In": {"r²SCAN": 5.5}, "mean number of bonds of Zn": {"r²SCAN": 4.14}, "mean number of bonds of O": {"r²SCAN": 3.86}}, "ageing_in_r²SCAN": {"trials": 457, "of_which_lowered_the_cell": 3, "lower_forms_taken": 2, "each_cell's_fall_in_energy_eV": [0.24], "like_trials_afterwards_at_random_sites": 24, "falls_of_over_0.04_eV_in_those": []}, "note_on_the_runs": "A run of the ageing, or of its test, holds dozens to hundreds of relaxations, of which only the longest gives the steps and atoms below. A figure in a warning there is one run's.", "run_times": ["anneals by molecular dynamics, and relaxations with a learned potential, and not DFT, 7 runs (162 atoms): 130 to 1,187 s each on one shared H100.", "r²SCAN relaxation of the atoms and the volume, in our DFT code, 2 runs (162 atoms): 13 s each on one H200.", "r²SCAN relaxations that age the cell, in our DFT code, 2 runs (161 to 163 atoms): 331 to 1,210 s each on one H200.", "permittivities by perturbation theory, in r²SCAN and then DD-PBE0, in our DFT code (162 atoms): 174 s on one H200.", "single points in r²SCAN, TASK, HSE06, HISS, DD-PBE0, DD-RSH-CAM, with the search for lower states, in our DFT code (162 atoms): 187 s on one H200.", "G₀W₀ on r²SCAN, in our DFT code (162 atoms): 42 s on one H200.", "effective masses by perturbation theory, in r²SCAN, TASK and HSE06, in our DFT code (162 atoms): 20 s on one H200.", "r²SCAN relaxations that test the cell's ageing, in our DFT code (161 atoms): 83 s on one H200."]}